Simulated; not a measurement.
{"formula": "Tl4SnTe3", "space_group": "I4/mcm", "property": "band gap under pressure", "method": {"name": "r²SCAN+rVV10, from cells of slightly less and more volume with the shape and atoms relaxed, at 0 K", "program": "dft", "known_error": "In our tests of r²SCAN on nine mostly stiff crystals without moments, the gap's dE/d ln V was on average 1.0 eV from the measured one and its dE/dP 7 meV per GPa, though a soft crystal's error per GPa can be many times that."}, "notes": ["The remaining notes are on the crystal's structure and ground state.", "The ground state's two gaps alone don't show whether spin–orbit coupling has inverted the bands.", "With spin–orbit coupling a gap in r²SCAN+rVV10 is usually too narrow, unless the bands are inverted, so it needn't be nearer the real one than the gap without."], "caution": "Some of these results are doubtful; see the notes after them.", "structure": {"cell": {"a": 8.823, "c": 13.042}, "sites": [["Tl", "16l", 0.1456, 0.6456, 0.1608], ["Sn", "4c", 0, 0, 0], ["Te", "4a", 0, 0, 0.25], ["Te", "8h", 0.3341, 0.8341, 0]], "relaxed_in": "r²SCAN+rVV10", "starting_structure": "a calculated one from the Materials Project"}, "values": {"gap_slope_with_pressure_meV_per_GPa": -61.3, "gap_slope_with_log_volume_eV": 2.06, "least_direct_gap_slope_with_log_volume_eV": 2.06, "hydrostatic_bulk_modulus_GPa": 33.6}, "ground_state": {"method": "r²SCAN+rVV10", "program": "dft", "energy_above_hull_meV_per_atom": 5, "band_gap_eV": 0.21, "band_gap_with_spin_orbit_eV": 0.06, "magnetic_order": "none"}, "notes_on_the_results": {"notes": ["With 1% less and more volume (steps of 0.01 in ln V), and the shape and atoms relaxed, the pressure changes by +0.34 and −0.33 GPa, which is a bulk modulus of 33.6 GPa. Each 1% of volume changes a by 0.30% and c by 0.41%.", "The r²SCAN+rVV10 gap changes by −21 meV when squeezed and by +20 meV when stretched, so dE/d ln V is 2.06 eV and dE/dP is −61.3 meV per GPa.", "The gap stays direct, so the least direct gap has nearly the same slope.", "Spin–orbit coupling more than halves the gap in r²SCAN+rVV10, so these values, which leave it out, may be far off.", "The remaining notes are on the crystal's structure and ground state.", "The crystal lies 5 meV per atom above another structure of this formula, one from our own calculations in space group Cc.", "In r²SCAN+rVV10, a gap as narrow as this crystal's is often half the real one, or less."]}, "run_times": {"this_property": ["r²SCAN+rVV10 relaxation in a fixed cell, 5 runs (16 atoms, 75 k-points): from 8 s (1 step) to 13 s (3 steps) on 16 vCPUs (AMD EPYC), summing to 53 s.", "r²SCAN+rVV10 single point with band energies, 2 runs (16 atoms, 75 k-points, bands at 34 k-points): 10 to 11 s each on 16 vCPUs (AMD EPYC).", "Together these used 20 vCPU-minutes."]}}